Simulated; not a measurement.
{"material": "amorphous SiO₂/largely crystalline HfO₂ with an oxide layer of 75% Ti and 25% Sn", "family": "dipole layers between amorphous silica and largely crystalline hafnia", "design": {"dopant": "Sn", "codopant": "Ti", "share": 75}, "added_cations_1e14_per_cm2": {"Sn": 1.81, "Ti": 5.44}, "method": "Learned potentials made this structure. NEP89 quenched the two films, and PET-MAD relaxed them, and then, with every mass set to 25 u, melted the middle of the stack at 5000 K, held it at 3200 K for 4.5 ps, cooled it to 1400 K in 9 ps and then to 100 K, and relaxed it. r²SCAN at 500 eV (PAW, Γ point, dipole correction) then relaxed it for up to 12 steps, towards 0.12 eV/Å. Atoms tagged 0 stayed where the potentials put them, and those tagged 2 moved as one body. The undoped stacks' and crystalline oxides' values were calculated beforehand in the DFT code, with the same PAW files. A threshold shift is the vacuum step of a blank, which is the same stack with a layer of HfO₂, less this stack's.", "check_against_measurements": "This method missed its check: for six elements, differences between mean shifts were 0.32 V off, where 0.25 was allowed and predicting no change gives 0.44. That supports a large change's direction, and not its size. The other quantities are unchecked. No measured shift was compared for Sn. Measured with Ti alone, in other stacks: about +0.25 V for 1 nm of its oxide (Maeng et al., Applied Physics Letters 96, 082905, 2010).", "limits": "There is no silicon channel, gate metal or fixed charge, and the layer was put at the interface by hand. The potentials have no explicit long-range electrostatics. PET-MAD's energies favour large dipoles more than r²SCAN's do, so it probably exaggerates differences between layers. The slab's free faces can set its gap. The melt's height is fixed by an assumed volume for each oxide, which the added thickness mostly repeats.", "note": "This is one small glass. Its step scatters from glass to glass by 0.6 to 1.2 V, depending on the layer, so only the mean of many is a prediction. A state's shares are as the DFT code divides it among the atoms, and another division would give other shares.", "zero_of_the_shifts": "The blank only adds HfO₂ to HfO₂, which should shift nothing, yet its vacuum step lies 0.26 ± 0.05 V from that of the stack with no layer, for an unknown cause. So the zero of these shifts is unsure by about that much, and those from the blank were mostly more negative than the measured ones. This layer's mean shift is negative from the blank and positive from the stack with no layer, so the calculation doesn't show which way it moves a threshold.", "threshold_shift_of_all_cells_V": {"mean": -0.15, "standard_error": 0.065, "cells": 123, "mean_from_the_stack_with_no_layer": 0.126}, "r2SCAN": {"vacuum_step_hafnia_less_silica_eV": -1.316, "slab_gap_eV": 3.191, "highest_filled_state_shares": {"O": 0.96, "Si": 0.0, "Hf": 0.02, "Ti": 0.02, "Sn": 0.0}, "lowest_empty_state_shares": {"O": 0.19, "Si": 0.0, "Hf": 0.04, "Ti": 0.76, "Sn": 0.0}, "threshold_shift_V": 0.542, "largest_force_left_eV_per_angstrom": 0.427, "dopants": {"Sn": {"effective_coordination_number": 4.44, "oxygen_bond_angstrom": 2.001, "share_of_its_oxygens_on_Si": 0.38, "share_of_its_oxygens_on_Hf": 0.5}, "Ti": {"effective_coordination_number": 4.3, "oxygen_bond_angstrom": 1.867, "share_of_its_oxygens_on_Si": 0.18, "share_of_its_oxygens_on_Hf": 0.68}}, "Si_O_Si_bridges": 44, "oxygens_on_one_Si": 8, "O_O_bonds": 0}, "structure_from_the_learned_potentials": {"cell_angstrom": [10.5, 10.5, 29.0], "elements": "O O O O O O Si O O O O Si O Si O O O O O O Si Si O O O Si O O Si Si O O Si O O O Si Si O O O Si O Si O Si O O O O O Si Si Si O O Si Si O Si O Si O Si O O O Si O O O Si O O O Hf O O O Hf Hf Hf O O O Hf Hf O O O O O O O O O O O Hf O O Hf O Hf O Hf O O Hf Hf O O Hf O O Hf Hf Hf O O O O O Hf Hf Hf O O O O O O Hf O O O Hf Hf O O Hf Hf O O Ti O O O O Ti Sn O O Sn O O Ti O O O Ti O O O Ti Ti O O", "tags": "100011010110110101000100011010111101001101001011100110001101101100100010121122221211212212122221111112212112212121122112222121111212211211122212111111111111111111111111", "positions_angstrom": [[10.467, 2.844, 11.77], [0.661, 9.747, 8.145], [6.392, 0.08, 5.88], [7.056, 6.276, 7.77], [7.386, 0.51, 13.06], [6.598, 4.344, 9.578], [3.548, 4.322, 8.392], [3.771, 1.989, 16.672], [1.014, 5.761, 5.522], [1.666, 9.756, 10.799], [6.196, 7.754, 12.538], [2.032, 4.522, 5.821], [3.952, 6.543, 11.782], [6.527, 9.181, 9.887], [0.21, 8.219, 6.027], [8.975, 2.298, 9.503], [8.786, 9.761, 6.87], [3.504, 5.34, 9.617], [6.623, 9.384, 8.294], [3.448, 2.837, 9.039], [7.683, 5.137, 8.701], [4.733, 7.946, 11.802], [4.848, 4.446, 7.423], [6.923, 8.059, 5.945], [3.56, 4.6, 5.169], [10.387, 5.756, 9.413], [4.898, 4.13, 11.539], [0.083, 6.417, 7.934], [1.505, 0.002, 9.381], [8.781, 2.547, 7.894], [7.518, 7.97, 10.368], [2.311, 4.382, 11.846], [2.158, 9.51, 12.341], [3.656, 8.897, 12.537], [0.452, 0.403, 5.767], [7.737, 9.41, 15.219], [10.4, 6.648, 6.323], [6.131, 1.59, 6.448], [1.979, 3.168, 14.239], [9.011, 7.35, 12.351], [1.228, 3.154, 5.372], [7.162, 0.326, 14.662], [7.602, 1.926, 7.007], [0.953, 1.858, 6.333], [0.382, 4.2, 9.573], [5.069, 4.354, 5.816], [8.793, 5.754, 9.706], [5.055, 8.642, 10.358], [7.045, 2.685, 11.59], [2.431, 1.623, 6.943], [10.278, 2.245, 7.387], [10.444, 2.707, 10.151], [6.587, 1.118, 11.785], [3.51, 1.493, 8.135], [5.62, 2.829, 5.496], [5.017, 1.381, 7.601], [7.511, 7.1, 11.764], [6.468, 4.149, 11.195], [8.871, 6.285, 5.837], [3.622, 5.07, 11.226], [0.913, 1.479, 9.713], [7.275, 6.494, 6.178], [7.195, 5.481, 11.817], [0.12, 7.171, 12.115], [2.263, 4.556, 7.433], [8.531, 4.134, 7.763], [6.912, 0.133, 10.524], [10.399, 9.663, 6.7], [6.222, 5.468, 5.424], [3.064, 0.186, 8.944], [3.481, 9.414, 16.693], [7.186, 9.444, 6.759], [9.708, 7.244, 15.39], [3.933, 10.197, 23.818], [5.888, 9.488, 18.195], [9.102, 7.959, 19.667], [9.17, 2.55, 21.817], [7.43, 7.757, 23.773], [7.436, 10.199, 23.821], [5.681, 3.798, 23.401], [2.121, 3.262, 16.23], [7.432, 1.139, 22.296], [5.567, 4.069, 18.09], [7.427, 1.386, 20.193], [3.931, 2.504, 23.768], [2.164, 8.065, 19.796], [3.936, 6.384, 22.295], [9.183, 0.02, 22.007], [7.472, 3.928, 19.721], [3.93, 4.947, 23.826], [2.126, 4.028, 18.271], [2.176, 2.544, 21.816], [0.436, 4.944, 23.831], [9.178, 7.798, 21.815], [5.685, 0.021, 22.004], [5.542, 6.536, 18.337], [4.904, 2.922, 14.253], [9.244, 6.538, 18.195], [2.183, 2.588, 19.742], [7.43, 6.726, 20.052], [0.323, 3.898, 19.94], [5.685, 9.049, 23.393], [5.678, 2.547, 21.813], [3.911, 5.293, 18.455], [7.431, 4.949, 23.83], [9.153, 2.707, 19.667], [3.784, 4.676, 16.42], [0.426, 2.502, 23.771], [9.18, 3.799, 23.405], [5.644, 8.034, 19.652], [5.684, 5.268, 22.011], [4.01, 1.392, 20.028], [7.433, 6.387, 22.301], [3.807, 6.695, 20.163], [5.976, 1.422, 18.145], [2.186, 9.046, 23.394], [0.436, 6.381, 22.298], [5.73, 2.771, 19.708], [2.169, 6.984, 18.035], [2.192, 7.793, 21.809], [7.425, 2.506, 23.774], [3.94, 7.755, 23.766], [9.184, 5.272, 22.019], [0.356, 5.278, 18.476], [3.932, 1.135, 22.293], [9.157, 3.048, 15.934], [0.454, 6.672, 20.13], [0.745, 9.535, 16.944], [0.405, 1.4, 20.154], [0.441, 7.752, 23.765], [7.263, 6.794, 16.542], [2.184, 5.266, 22.008], [9.184, 9.05, 23.399], [9.243, 3.996, 17.883], [9.99, 4.114, 14.447], [0.434, 10.193, 23.824], [7.361, 5.359, 18.026], [4.175, 0.28, 18.049], [9.12, 1.106, 18.309], [2.181, 0.018, 22.005], [0.432, 1.134, 22.298], [2.182, 3.798, 23.401], [0.437, 9.238, 19.534], [5.685, 7.796, 21.809], [0.905, 3.888, 12.962], [2.09, 0.975, 18.376], [0.843, 5.045, 16.445], [0.572, 5.89, 13.057], [5.543, 0.33, 14.964], [0.371, 0.226, 18.316], [5.333, 3.322, 16.136], [3.758, 9.217, 19.497], [2.348, 0.347, 13.305], [4.149, 1.156, 13.765], [7.445, 9.277, 20.119], [4.984, 1.025, 12.002], [2.089, 8.339, 16.568], [1.892, 7.234, 15.173], [3.944, 3.914, 19.957], [0.418, 2.241, 16.55], [8.365, 8.115, 16.319], [8.614, 9.111, 17.956], [0.964, 8.432, 12.719], [7.246, 4.024, 16.278], [7.404, 0.02, 18.743], [0.437, 6.093, 14.981], [0.484, 6.742, 10.577], [7.999, 1.531, 15.387]]}, "structure_after_r2SCAN": {"cell_angstrom": [10.5, 10.5, 29.0], "elements": "O O O O O O Si O O O O Si O Si O O O O O O Si Si O O O Si O O Si Si O O Si O O O Si Si O O O Si O Si O Si O O O O O Si Si Si O O Si Si O Si O Si O Si O O O Si O O O Si O O O Hf O O O Hf Hf Hf O O O Hf Hf O O O O O O O O O O O Hf O O Hf O Hf O Hf O O Hf Hf O O Hf O O Hf Hf Hf O O O O O Hf Hf Hf O O O O O O Hf O O O Hf Hf O O Hf Hf O O Ti O O O O Ti Sn O O Sn O O Ti O O O Ti O O O Ti Ti O O", "tags": "100011010110110101000100011010111101001101001011100110001101101100100010121122221211212212122221111112212112212121122112222121111212211211122212111111111111111111111111", "positions_angstrom": [[10.361, 2.857, 11.706], [0.661, 9.747, 8.145], [6.392, 0.08, 5.88], [7.056, 6.276, 7.77], [6.909, 0.414, 13.16], [6.611, 4.337, 9.604], [3.548, 4.322, 8.392], [2.601, 1.846, 16.811], [1.014, 5.761, 5.522], [1.529, 9.597, 10.696], [6.057, 7.785, 12.529], [2.032, 4.522, 5.821], [3.794, 6.639, 11.772], [6.43, 9.211, 9.882], [0.21, 8.219, 6.027], [8.948, 2.258, 9.488], [8.786, 9.761, 6.87], [3.509, 5.354, 9.61], [6.623, 9.384, 8.294], [3.448, 2.837, 9.039], [7.683, 5.137, 8.701], [4.609, 8.024, 11.785], [4.848, 4.446, 7.423], [6.923, 8.059, 5.945], [3.56, 4.6, 5.169], [10.368, 5.73, 9.398], [4.893, 4.243, 11.59], [0.083, 6.417, 7.934], [1.497, -0.018, 9.359], [8.781, 2.547, 7.894], [7.398, 7.983, 10.363], [2.326, 4.429, 11.865], [1.95, 9.416, 12.252], [3.527, 9.013, 12.49], [0.452, 0.403, 5.767], [7.026, 9.319, 15.388], [10.4, 6.648, 6.323], [6.131, 1.59, 6.448], [1.05, 3.373, 14.351], [8.88, 7.469, 12.347], [1.228, 3.154, 5.372], [6.468, 0.179, 14.726], [7.602, 1.926, 7.007], [0.953, 1.858, 6.333], [0.369, 4.17, 9.524], [5.069, 4.354, 5.816], [8.781, 5.758, 9.703], [4.947, 8.672, 10.326], [6.936, 2.673, 11.658], [2.431, 1.623, 6.943], [10.278, 2.245, 7.387], [10.418, 2.678, 10.101], [6.34, 1.138, 11.818], [3.51, 1.493, 8.135], [5.62, 2.829, 5.496], [5.017, 1.381, 7.601], [7.388, 7.148, 11.773], [6.456, 4.168, 11.224], [8.871, 6.285, 5.837], [3.621, 5.145, 11.221], [0.923, 1.461, 9.728], [7.275, 6.494, 6.178], [7.171, 5.519, 11.825], [-0.053, 7.079, 12.137], [2.263, 4.556, 7.433], [8.531, 4.134, 7.763], [6.74, 0.158, 10.569], [10.399, 9.663, 6.7], [6.222, 5.468, 5.424], [3.064, 0.186, 8.944], [2.234, 9.262, 16.776], [7.186, 9.444, 6.759], [8.467, 6.932, 15.433], [2.657, 9.977, 23.932], [4.621, 9.305, 18.337], [7.846, 7.771, 19.803], [7.894, 2.331, 21.931], [6.153, 7.537, 23.887], [6.159, 9.98, 23.935], [4.404, 3.578, 23.515], [0.962, 3.105, 16.349], [6.156, 0.92, 22.41], [4.328, 3.904, 18.236], [6.166, 1.18, 20.313], [2.655, 2.284, 23.882], [0.898, 7.834, 19.914], [2.66, 6.165, 22.409], [7.906, -0.199, 22.121], [6.221, 3.722, 19.83], [2.654, 4.728, 23.94], [0.89, 3.819, 18.361], [0.9, 2.324, 21.93], [-0.84, 4.724, 23.944], [7.901, 7.578, 21.929], [4.408, -0.198, 22.118], [4.275, 6.365, 18.453], [3.948, 2.787, 14.36], [8.054, 6.436, 18.248], [0.917, 2.374, 19.848], [6.186, 6.51, 20.132], [-0.894, 3.685, 20.04], [4.409, 8.83, 23.507], [4.402, 2.328, 21.927], [2.651, 5.101, 18.588], [6.154, 4.729, 23.944], [7.904, 2.54, 19.784], [2.598, 4.548, 16.533], [-0.85, 2.282, 23.885], [7.903, 3.579, 23.519], [4.365, 7.856, 19.773], [4.408, 5.049, 22.125], [2.734, 1.174, 20.13], [6.156, 6.168, 22.415], [2.54, 6.481, 20.288], [4.741, 1.224, 18.263], [0.91, 8.826, 23.507], [-0.84, 6.162, 22.412], [4.475, 2.569, 19.818], [0.926, 6.737, 18.165], [0.916, 7.574, 21.923], [6.149, 2.286, 23.887], [2.663, 7.535, 23.88], [7.908, 5.052, 22.132], [-0.862, 5.1, 18.573], [2.656, 0.916, 22.407], [8.003, 3.083, 16.029], [-0.815, 6.449, 20.25], [-0.534, 9.204, 17.164], [-0.85, 1.176, 20.284], [-0.835, 7.533, 23.879], [6.046, 6.794, 16.728], [0.908, 5.046, 22.122], [7.907, 8.831, 23.512], [8.027, 3.865, 18.029], [8.597, 4.242, 14.561], [-0.842, 9.973, 23.938], [6.098, 5.258, 18.148], [2.904, 0.082, 18.14], [7.905, 0.949, 18.442], [0.904, -0.202, 22.118], [-0.845, 0.914, 22.412], [0.906, 3.578, 23.515], [-0.825, 9.023, 19.764], [4.409, 7.577, 21.923], [0.829, 3.999, 12.747], [0.787, 0.775, 18.456], [-0.383, 4.878, 16.541], [0.033, 5.702, 13.065], [4.836, 0.057, 14.817], [-0.92, -0.042, 18.51], [4.135, 3.21, 16.273], [2.474, 8.996, 19.59], [1.927, 0.315, 13.102], [3.711, 1.028, 13.57], [6.153, 9.062, 20.259], [4.716, 1.211, 11.892], [0.864, 8.098, 16.673], [0.619, 7.086, 15.278], [2.676, 3.698, 20.073], [-0.76, 2.164, 16.47], [7.352, 7.911, 16.519], [7.435, 8.992, 18.164], [0.918, 8.241, 12.708], [6.011, 3.975, 16.429], [6.141, -0.169, 18.881], [-0.837, 5.749, 14.972], [0.437, 6.638, 10.637], [6.98, 1.492, 15.519]]}, "run_times": ["melt and quench of 2 cells with the learned potential PET-MAD, 64 runs (168 atoms): 2,200 to 5,316 s each on 4 vCPUs (AMD EPYC, Intel Xeon).", "r²SCAN relaxation, 128 runs (168 atoms): 105 to 1,274 s each on 16 vCPUs (AMD EPYC, Intel Xeon).", "HSE06 single point, 4 runs (168 atoms): 670 to 1,073 s each on 16 vCPUs (AMD EPYC, Intel Xeon)."]}